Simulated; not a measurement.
{"formula": "HfAl2", "space_group": "P6_3/mmc", "property": "relaxed structure and ground state", "method": {"name": "r²SCAN+D3", "program": "dft", "in_general": "The crystal is relaxed with density functional theory in a plane-wave PAW code, using r²SCAN+D3, with spin. That is r²SCAN, a meta-GGA functional, with the D3(BJ) correction for dispersion forces. DFT starts from a learned potential's guess (PET-MAD or PET-OMat) where that lies near the starting structure, and from the starting structure too where the guess goes far. A few collinear magnetic orders are tried wherever a moment survives, and the relaxation keeps the starting symmetry unless such an order lowers it. All this is at 0 K, for perfectly ordered crystals, without zero-point energy, spin–orbit coupling or a Hubbard U. D3 adds an attraction between pairs of atoms, whose strength goes by their elements and their numbers of neighbours. It is used with Becke–Johnson damping and without its three-body term. D4 has one, but its pair terms differ too, since they depend on charges and have other fitted numbers. In the binding between layers, chains or molecules, that difference outweighed the triples in about half of 38 crystals that we compared. For some elements the pairs' strength can change abruptly with the number of neighbours, which put steps of up to 75 meV per atom in the energies of their measured crystals as we scaled the cells. Such steps turned up with Cr, Mn, Fe, Co, Ni, Ge, Mo, Tc, Ru, Pd, In, Sn, W, Re, Tl and Pb, though seldom with some of them."}, "structure": {"cell": {"a": 5.208, "c": 8.603}, "sites": [["Hf", "4f", "1/3", "2/3", 0.0643], ["Al", "2a", 0, 0, 0], ["Al", "6h", 0.8292, 0.6584, 0.25]], "relaxed_in": "r²SCAN+D3", "starting_structure": "a calculated one from the Materials Project", "before_relaxation": {"space_group": "P6_3/mmc", "cell": {"a": 5.221, "c": 8.656}, "sites": [["Hf", "4f", "1/3", "2/3", 0.0648], ["Al", "2a", 0, 0, 0], ["Al", "6h", 0.8293, 0.6586, 0.25]]}}, "values": {"volume_Å3_per_atom": 16.84, "density_g_per_cm3": 7.64, "formation_energy_eV_per_atom": -0.524, "band_gap_eV": 0.0, "magnetic_order": "none"}, "notes_on_the_results": {"notes": ["Relaxed HfAl₂: space group P6_3/mmc, 12 atoms in the primitive cell, 16.84 Å³ per atom, 7.64 g/cm³", "Neighbours: Hf has 12 Al (9 at 3.06 and 3 at 3.08 Å) and 4 Hf at 3.20 Å. Al1 has 6 Al at 2.65 Å and 6 Hf at 3.06 Å [icosahedron]. Al2 has 6 Al (2 at 2.54, 2 at 2.65 and 2 at 2.67 Å) and 6 Hf (4 at 3.06 and 2 at 3.08 Å) [icosahedron].", "Formation energy: −0.524 eV per atom, from hcp Hf (space group P6_3/mmc) and fcc Al (space group Fm-3m).", "Magnetism: no moments. No lower state came from starting with parallel spins.", "Band gap (r²SCAN+D3): none, as the valence and conduction bands overlap, by at least 0.45 eV. The density of states at the Fermi level, averaged over about 0.1 eV, is 0.28 per eV per atom."]}, "run_times": {"this_calculation": ["r²SCAN+D3 single point, 5 runs (12 atoms): from 15 s (196 k-points, light settings) to 27 s (600 k-points) on 4 vCPUs (AMD EPYC), summing to 1.7 min.", "r²SCAN+D3 relaxation (12 atoms, 245 k-points, 5 steps): 5 s on 16 vCPUs (AMD EPYC).", "r²SCAN+D3 single point with band energies, 2 runs (12 atoms, 320 k-points): 6 s (bands at 125 k-points) and 15 s (bands at 318 k-points) on 16 vCPUs.", "r²SCAN+D3 single point with band energies (12 atoms, 320 k-points, bands at 14 k-points): 16 s on 4 vCPUs (AMD EPYC).", "s-dftd3, D3 dispersion energies at several volumes (12 atoms): 1 s on 4 vCPUs (AMD EPYC).", "Together these used 15 vCPU-minutes."]}}